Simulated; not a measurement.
{"formula": "La5V3O7Se6", "space_group": "Pmmn", "property": "a calculation that gave no result", "of": {"calculation": "magnetocrystalline anisotropy", "settings": {"functional": "r2SCAN", "self-consistent": false}}, "method": {"name": "magnetocrystalline anisotropy, for the crystal as relaxed in r²SCAN", "program": "dft"}, "notes": ["The remaining notes are on the crystal's structure and ground state.", "One compound that might be among its lowest competing phases, La₁₃V₇O₁₅Se₁₆ (space group Cmc2_1, with 102 atoms in its primitive cell), went uncalculated, so the energy above the hull may be too low.", "Without a U, r²SCAN can turn an insulating oxide or halide with moments into a metal.", "r²SCAN can give a metal moments that are too large, or that the real one lacks, and can choose the wrong order."], "caution": "The crystal's structure or ground state is in some doubt; see the notes after the results.", "structure": {"origin_choice": 2, "cell": {"a": 3.917, "b": 18.22, "c": 10.526}, "sites": [["La", "2a", 0.25, 0.25, 0.2255], ["La", "4e", 0.25, 0.0847, 0.5906], ["La", "4e", 0.25, 0.6355, 0.0192], ["V", "2b", 0.25, 0.75, 0.3124], ["V", "4e", 0.25, 0.0572, 0.2517], ["O", "2b", 0.25, 0.75, 0.8998], ["O", "4e", 0.25, 0.1274, 0.1157], ["O", "4e", 0.25, 0.5024, 0.3944], ["O", "4e", 0.25, 0.6515, 0.2927], ["Se", "2a", 0.25, 0.25, 0.5347], ["Se", "2a", 0.25, 0.25, 0.8622], ["Se", "4e", 0.25, 0.0148, 0.8553], ["Se", "4e", 0.25, 0.6318, 0.6425]], "relaxed_in": "r²SCAN", "starting_structure": "a measured one from the Crystallography Open Database"}, "ground_state": {"method": "r²SCAN", "program": "dft", "energy_above_hull_meV_per_atom": 0, "magnetic_order": "ferromagnetic", "kind_of_order_is_decided_in_this_method": false}, "notes_on_the_results": {"notes": ["The anisotropy is not settled, since the spins' response to spin–orbit coupling comes out unstable. An unstable response may be the method's fault, or the calculated collinear order may be no minimum.", "The remaining notes are on the crystal's structure and ground state.", "The magnetic order is undecided, since the lowest states are too close to rank with confidence.", "The ground state's Fermi level lies about 0.1 eV above a gap of about 0.6 eV, with 2 electrons between them for every 42 atoms."]}, "run_times": {"this_calculation": ["r²SCAN single point with force-theorem magnetic anisotropy, stopped by an error, 2 runs (42 atoms, 72 k-points, spin-polarised): 7.9 to 8.0 min each on 16 vCPUs (AMD EPYC).", "r²SCAN single point with force-theorem magnetic anisotropy, stopped by an error (42 atoms, 72 k-points, spin-polarised): 9.2 min on 32 vCPUs (AMD EPYC).", "Together these used 9.1 vCPU-hours."]}}